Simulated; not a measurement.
{"formula": "HgAlCl4", "space_group": "P-1", "property": "band gap", "method": {"name": "HSE06, without phonons or spin–orbit coupling, but for the values that name the coupling", "program": "dft", "known_error": ""}, "notes": ["HSE06's band edges were sought on its k-mesh, at points where the ground state's bands lie at or near their edges, and where its own levels pointed to a narrower gap. So a place that symmetry doesn't fix is usually taken from those bands, and is only rough.", "The change that spin–orbit coupling makes to the gap is from HSE06 made self-consistent with it.", "Coordinates of k are in the reciprocal axes of the conventional cell."], "values": {"band_gap_eV": 3.84, "gap_type": "indirect", "valence_top_at": "near k = (0.38, 0, 0.25)", "conduction_bottom_at": "zone-boundary point k = (0, 0, 0.5)", "least_direct_gap_eV": 3.95, "least_direct_gap_at": "near k = (0.35, −0.19, 0.37)", "band_gap_with_spin_orbit_eV": 3.84, "least_direct_gap_with_spin_orbit_eV": 3.95}, "structure": {"cell": {"a": 6.329, "b": 6.375, "c": 9.142, "alpha": 97.66, "beta": 94.66, "gamma": 118.51}, "sites": [["Hg", "2i", 0.1409, 0.0487, 0.123], ["Al", "2i", 0.222, 0.566, 0.7509], ["Cl", "2i", 0.11, 0.4428, 0.3248], ["Cl", "2i", 0.1967, 0.2228, 0.6746], ["Cl", "2i", 0.3246, 0.6654, 0.9894], ["Cl", "2i", 0.4781, 0.1489, 0.3358]], "relaxed_in": "r²SCAN+rVV10", "starting_structure": "a guess, made by putting other elements into another crystal's structure, and relaxing or resizing it with learned potentials"}, "ground_state": {"method": "r²SCAN+rVV10", "program": "dft", "energy_above_hull_meV_per_atom": 2, "band_gap_eV": 3.14, "band_gap_with_spin_orbit_eV": 3.13, "magnetic_order": "none"}, "run_times": {"this_property": ["HSE06 single point with band energies, 2 runs (12 atoms, 18 k-points): 17 s (bands at 2 k-points) and 26 s (bands at 8 k-points) on 16 vCPUs (Intel Xeon).", "HSE06+SOC single point with band energies (12 atoms, 18 k-points, bands at 2 k-points): 1.9 min on 16 vCPUs (Intel Xeon).", "Together these used 42 vCPU-minutes."]}}